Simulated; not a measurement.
{"series": "The resistance of the Σ61 (954)[-111] symmetric tilt boundary in cubic conductors", "what_changes": "the conductor, and with it any crystal structure and the boundary's lowest form, such as which element lies on its plane", "about": "These values are gathered from the members' own records, and the series may have further members that aren't given here. A pair of members is compared in the methods that have both. The methods disagree on it if two put it in opposite orders, each by more than any stated margin, and it's otherwise too close to tell if one is within that margin. Signs are counted likewise. A percentage is null where the mean size is within the margin. Agreement between methods doesn't show that they're right.", "quantities": [{"quantity": "the specific resistance at 300 K, in fΩ m²", "methods_and_checks": [{"for": ["Cu (fcc)", "Al (fcc)", "Mo (bcc)", "Rh (fcc)"], "about": "Landauer transmission from plane-wave DFT, in r²SCAN, PBEsol and LAK (the meta-GGA of Lebeda, Aschebrock and Kümmel), across one flat, ordered boundary that r²SCAN relaxed from potentials' proposals. The resistance leaves out the perfect crystals' ballistic one. This method missed its lab check. As a share of what measured polycrystals show for each boundary crossed, which is itself uncertain by up to twofold, the median resistance of clean coincidence boundaries was about 90% in Al, 20% in Cu and 20% in Ni. Against less certain measurements it was about 50% in Au and 80% in Mo. Aluminium's coherent twin resisted 9 times as much as in its one measurement, in each of two programs. Earlier studies by this method missed too, as real boundaries in bulk metals resisted more than the calculated ones."}, {"for": ["Ir (fcc)", "Ta (bcc)", "W (bcc)"], "about": "Landauer transmission from plane-wave DFT, in r²SCAN, PBEsol, LAK (the meta-GGA of Lebeda, Aschebrock and Kümmel) and PBEsol+SOC (with spin–orbit coupling), across one flat, ordered boundary that r²SCAN relaxed from potentials' proposals. The resistance leaves out the perfect crystals' ballistic one. This method missed its lab check. As a share of what measured polycrystals show for each boundary crossed, which is itself uncertain by up to twofold, the median resistance of clean coincidence boundaries was about 90% in Al, 20% in Cu and 20% in Ni. Against less certain measurements it was about 50% in Au and 80% in Mo. Aluminium's coherent twin resisted 9 times as much as in its one measurement, in each of two programs. Earlier studies by this method missed too, as real boundaries in bulk metals resisted more than the calculated ones."}], "members": [{"member": "Cu (fcc)", "note": "Few or none of the search's random starts led straight to this form, so a lower one may well exist.", "r²SCAN": 0.133, "PBEsol": 0.133, "LAK": 0.139}, {"member": "Al (fcc)", "r²SCAN": 0.345, "PBEsol": 0.305, "LAK": 0.357}, {"member": "Ir (fcc)", "note": "In the transmission's longer slab r²SCAN leaves a force of 0.12 eV/Å on a relaxed atom.", "r²SCAN": 0.595, "PBEsol": 0.579, "LAK": 0.628, "PBEsol+SOC": 0.615}, {"member": "Mo (bcc)", "note": "In the transmission's longer slab r²SCAN leaves a force of 0.11 eV/Å on a relaxed atom.", "r²SCAN": 0.715, "PBEsol": 0.693, "LAK": 0.75}, {"member": "Rh (fcc)", "note": "In the transmission's longer slab r²SCAN leaves a force of 0.11 eV/Å on a relaxed atom.", "r²SCAN": 0.398, "PBEsol": 0.408, "LAK": 0.385}, {"member": "Ta (bcc)", "note": "The bicrystal in which it was searched was distorted even in its grains' middles, so thicker grains may have another form.", "r²SCAN": 0.525, "PBEsol": 0.503, "LAK": 0.557, "PBEsol+SOC": 0.514}, {"member": "W (bcc)", "note": "In the transmission's longer slab r²SCAN leaves a force of 0.12 eV/Å on a relaxed atom.", "r²SCAN": 1.15, "PBEsol": 1.08, "LAK": 1.34, "PBEsol+SOC": 1.29}], "agreement": {"margin": 0.02, "all methods": {"on_each_member's_sign": {"agree": 7, "disagree": 0}, "on_each_pair's_order": {"agree": 21, "disagree": 0}}, "PBEsol against r²SCAN": {"on_each_member's_sign": {"agree": 7, "disagree": 0}, "on_each_pair's_order": {"agree": 21, "disagree": 0}, "mean_difference": -0.0229, "mean_absolute_difference_as_percent_of_the_mean_size": 4.7, "mean_absolute_difference_in_changes_between_members_as_percent_of_their_mean_size": 8.2}, "LAK against r²SCAN": {"on_each_member's_sign": {"agree": 7, "disagree": 0}, "on_each_pair's_order": {"agree": 21, "disagree": 0}, "mean_difference": 0.0421, "mean_absolute_difference_as_percent_of_the_mean_size": 8.3, "mean_absolute_difference_in_changes_between_members_as_percent_of_their_mean_size": 17.3}, "PBEsol+SOC against r²SCAN": {"on_each_member's_sign": {"agree": 3, "disagree": 0}, "on_each_pair's_order": {"agree": 3, "disagree": 0}, "mean_difference": 0.0497, "mean_absolute_difference_as_percent_of_the_mean_size": 7.5, "mean_absolute_difference_in_changes_between_members_as_percent_of_their_mean_size": 24.2}}}]}